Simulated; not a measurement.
{"formula": "MgGaAlO4", "space_group": "P4_122", "property": "lattice thermal conductivity", "of": {"temperature_K": 300}, "method": {"name": "the phonons' Boltzmann equation with three-phonon, four-phonon and isotope scattering, and wave-like tunnelling between branches, on forces from r²SCAN", "program": "The DFT code, phono3py 4.13 and FourPhonon 1.3, with our own scripts for the force constants", "known_error": "In our test of r²SCAN near 300 K on 44 crystals that are bonded in three dimensions, it lay typically 13% above single crystals' measured values and 50% above polycrystals', and one in ten was off by a factor of 2."}, "notes": ["The conductivity is a mean over directions, for the perfect lattice as it is at 0 K, whether or not that survives to this temperature.", "The force constants were fitted to the forces in 50 randomly displaced supercells, with Born charges found by perturbation theory with r²SCAN.", "The strongest bonds set the cubic forces' share, which says little of a loosely held atom.", "The carriers' medians are weighted by the heat that each mode carries, and that of the free path needn't be the product of the other two. These medians follow whichever modes still carry the heat, so more scattering can raise them.", "Branches are counted from the lowest at each wavevector.", "The phonons' mesh has 245 wavevectors, and a listed mode's share of the heat is that of all its equivalent wavevectors together. The modes nearest Γ also stand for the longer waves that the mesh misses, so their shares, and those of the lowest frequencies, depend on the mesh.", "Tunnelling between branches is in the conductivity, and is left out of the shares of the heat and of the medians.", "The crystal is taken as perfectly ordered, and any mixing of its elements on one kind of site, as in a solid solution, would usually lower the conductivity, and greatly if their masses differ widely.", "An element's sites are numbered in the order in which the structure lists them.", "Wavevectors q are in the reciprocal axes of the conventional cell.", "The remaining notes are on the crystal's structure and ground state.", "The gap in r²SCAN is typically 20 to 30% too narrow, by our tests."], "values": {"conductivity_W_per_m_K": 39, "conductivity_by_axis_W_per_m_K": {"a": 39, "b": 39, "c": 40}, "isotopically_pure_conductivity_W_per_m_K": 40, "conductivity_in_100_nm_grains_W_per_m_K": 17, "frequency_below_which_heat_is_carried_in_100_nm_grains_cm-1": {"50%": 144, "90%": 311}, "percent_of_heat_by_the_lowest_three_branches_in_100_nm_grains": 57, "lattice_thermal_diffusivity_mm2_per_s": 13, "isochoric_heat_capacity_MJ_per_m3_K": 2.96, "heat_carriers": {"median_free_path_nm": 170, "median_speed_km_per_s": 5.0, "median_lifetime_ps": 29, "percent_of_heat_capacity_that_carries_half_the_heat": 0.63}, "frequency_below_which_heat_is_carried_cm-1": {"50%": 99, "90%": 241}, "percent_of_heat_by_frequency_cm-1": {"0 to 50": 15, "50 to 100": 34, "100 to 150": 29, "150 to 200": 11, "200 to 250": 2, "250 to 300": 4, "300 to 350": 3, "over 350": 2}, "percent_of_heat_by_branch": {"1": 21, "2": 36, "3": 22, "4": 5, "5": 3, "6": 1, "7 to 84": 13}, "modes_that_carry_the_most_heat": [{"branch": 2, "at": "q = (1/7, 0, 0)", "equivalent_wavevectors": 4, "frequency_cm-1": 47, "speed_km_per_s": 5.7, "lifetime_ps": 190, "percent_of_heat": 7.2}, {"branch": 3, "at": "q = (1/7, 0, 1/5)", "equivalent_wavevectors": 8, "frequency_cm-1": 108, "speed_km_per_s": 8.8, "lifetime_ps": 35, "percent_of_heat": 5.5}, {"branch": 3, "at": "q = (1/7, 0, 0)", "equivalent_wavevectors": 4, "frequency_cm-1": 75, "speed_km_per_s": 8.9, "lifetime_ps": 59, "percent_of_heat": 5.5}, {"branch": 2, "at": "q = (1/7, 1/7, 1/5)", "equivalent_wavevectors": 8, "frequency_cm-1": 80, "speed_km_per_s": 5.4, "lifetime_ps": 69, "percent_of_heat": 3.6}, {"branch": 2, "at": "q = (0, 0, 1/5)", "equivalent_wavevectors": 2, "frequency_cm-1": 47, "speed_km_per_s": 5.5, "lifetime_ps": 180, "percent_of_heat": 3.4}, {"branch": 1, "at": "q = (0, 0, 1/5)", "equivalent_wavevectors": 2, "frequency_cm-1": 47, "speed_km_per_s": 5.6, "lifetime_ps": 180, "percent_of_heat": 3.3}, {"branch": 2, "at": "q = (1/7, 1/7, 0)", "equivalent_wavevectors": 4, "frequency_cm-1": 66, "speed_km_per_s": 5.4, "lifetime_ps": 110, "percent_of_heat": 3.2}, {"branch": 2, "at": "q = (1/7, 0, 1/5)", "equivalent_wavevectors": 8, "frequency_cm-1": 58, "speed_km_per_s": 5.0, "lifetime_ps": 56, "percent_of_heat": 2.8}], "heat_capacity_weighted_anharmonic_linewidth_percent_of_frequency": 0.65, "cubic_forces_at_classical_thermal_displacements_percent_of_harmonic": 14, "four_phonon_percent_of_heat_carrying_phonons_scattering": 2, "tunnelling_percent_of_conductivity": 2}, "structure": {"cell": {"a": 5.769, "c": 8.107}, "sites": [["Mg", "4a", 0, 0.2483, 0], ["Ga", "4c", 0.254, 0.254, 0.375], ["Al", "4b", 0.5, 0.2478, 0], ["O", "8d", 0.0183, 0.2653, 0.7474], ["O", "8d", 0.2648, 0.4854, 0.985]], "relaxed_in": "r²SCAN", "starting_structure": "a calculated one from the Open Quantum Materials Database"}, "ground_state": {"method": "r²SCAN", "program": "dft", "energy_above_hull_meV_per_atom": 0, "magnetic_order": "none"}, "notes_on_the_results": {"notes": ["The conductivity would be 2% higher without four-phonon scattering, and unchanged in the relaxation-time approximation.", "Our own correction for the longest sound waves, which phono3py's mesh samples poorly, gives 17% of the conductivity.", "The grains' walls are taken to scatter every phonon. The conductivity in grains includes 0.96 W/(m K) of tunnelling, which was calculated again with the walls' scattering added to the modes' widths.", "By the fitted force constants, the lowest optical mode at Γ is 169 cm⁻¹, moving the atoms mostly perpendicular to c, with 65% of its kinetic energy on Ga, 17% on O and 11% on Mg; and the lowest mode of the waves that double the cell, at Z, is 110 cm⁻¹, moving the atoms mostly perpendicular to c, with 45% of its kinetic energy on Ga, 29% on O (15% on O1 and 14% on O2), 14% on Al and 12% on Mg. A mode can be low because its atoms are heavy, so these shares needn't show which atom is held most loosely.", "A separate calculation of its harmonic spectrum, by frozen waves, found no imaginary mode at its own wavevectors."]}, "run_times": {"this_property": ["Drawing of randomly displaced supercells: 3 s on 4 vCPUs (AMD EPYC).", "r²SCAN single point, 54 runs: from 9 s (84 atoms, 6 k-points) to 27 s (112 atoms, 2×2×2 k-mesh) on 16 vCPUs (AMD EPYC), summing to 15 min.", "r²SCAN DFPT permittivity and Born charges with their ground state (28 atoms, 36 k-points, further k-points of its own for the field's response): 19 s on 16 vCPUs (AMD EPYC).", "phono3py and FourPhonon, phonon Boltzmann transport with three-phonon scattering and randomly sampled four-phonon processes, after a fit of force constants to given forces (28 atoms, 245 three-phonon q-points): 5.3 min on 16 vCPUs (Intel Xeon).", "Together these used 5.5 vCPU-hours."]}}